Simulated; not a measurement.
{"formula": "SrMnSi2O6", "space_group": "C2/c", "property": "band gap and magnetic moments under pressure", "method": {"name": "r²SCAN+U (U = 1.7 eV on Mn), from cells of slightly less and more volume with the shape and atoms relaxed, at 0 K", "program": "dft", "known_error": "In our tests of r²SCAN on nine mostly stiff crystals without moments, the gap's dE/d ln V was on average 1.0 eV from the measured one and its dE/dP 7 meV per GPa, though a soft crystal's error per GPa can be many times that, and those tests say nothing of a magnet's slopes."}, "notes": ["The remaining notes are on the crystal's structure and ground state.", "In our tests on oxides of divalent Mn or Ni, the gap in r²SCAN with a U was mostly too narrow, by up to 1.8 eV.", "r²SCAN+U can choose the wrong magnetic order, or give one to a crystal that really has none."], "caution": "Some of these results are doubtful; see the notes after them.", "structure": {"cell": {"a": 9.997, "b": 9.431, "c": 5.293, "beta": 103.79}, "sites": [["Sr", "4e", 0, 0.194, 0.25], ["Mn", "4e", 0, 0.5971, 0.25], ["Si", "8f", 0.2164, 0.0897, 0.7801], ["O", "8f", 0.1186, 0.4156, 0.148], ["O", "8f", 0.1437, 0.2386, 0.701], ["O", "8f", 0.1557, 0.0159, 0.0186]], "relaxed_in": "r²SCAN+U (U = 1.7 eV on Mn)", "starting_structure": "a guess, made by putting other elements into another crystal's structure, and relaxing or resizing it with learned potentials"}, "values": {"gap_slope_with_pressure_meV_per_GPa": null, "gap_slope_with_log_volume_eV": null, "least_direct_gap_slope_with_log_volume_eV": -0.55, "log_moment_slope_with_log_volume": 0.06, "hydrostatic_bulk_modulus_GPa": 114}, "ground_state": {"method": "r²SCAN+U", "program": "dft", "energy_above_hull_meV_per_atom": 0, "band_gap_eV": 3.81, "magnetic_order": "antiferromagnetic"}, "notes_on_the_results": {"notes": ["With 2% less and more volume (steps of 0.02 in ln V), and the shape and atoms relaxed, in the same magnetic order, the pressure changes by +2.39 and −2.16 GPa, which is a bulk modulus of 114 GPa. Each 1% of volume changes a by 0.34%, b by 0.40% and c by 0.32%, and the angles too.", "The r²SCAN+U gap changes by −25 meV when squeezed and by −4 meV when stretched. Those make no single slope. The squeezed side alone gives a dE/d ln V of 1.23 eV and the stretched side −0.21, and neither counts as a result.", "The least direct gap changes by +11 meV when squeezed and by −11 meV when stretched, so its dE/d ln V is −0.55 eV and its dE/dP is 4.9 meV per GPa.", "The integral of the spin density's size, which is 0.49 μB per atom, changes by −0.12% when squeezed and by +0.11% when stretched, so d ln m/d ln V is 0.06.", "A slope of under 1 eV in the volume is within the method's error, so even its sign is unsure."]}, "run_times": {"this_property": ["r²SCAN+U relaxation in a fixed cell, 7 runs (20 atoms, 180 k-points, spin-polarised): from 42 s (2 steps) to 85 s (6 steps) on 16 vCPUs (AMD EPYC), summing to 8.2 min.", "r²SCAN+U single point with band energies, 3 runs (20 atoms, 180 k-points, spin-polarised): from 29 s (bands at 61 k-points) to 44 s (bands at 62 k-points) on 16 vCPUs (AMD EPYC), summing to 1.8 min.", "Together these used 2.7 vCPU-hours."]}}